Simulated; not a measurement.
{"formula": "ZrCu4Zn4", "space_group": "I4/mmm", "property": "electric field gradients and quadrupole couplings", "method": {"name": "r²SCAN", "program": "dft", "known_error": "In our tests on 74 crystals, 83 quadrupole couplings of various elements lay typically 10% from the measured ones, and within 25% four times in five, though small ones can be far off."}, "notes": ["The gradients are for atoms at rest. Vzz is the tensor's principal value of largest size. A coupling is the size of eQVzz/h, for the isotope's tabulated quadrupole moment Q (Stone, IAEA, INDC(NDS)-0833, 2021)."], "caution": "Some of these results are doubtful; see the notes after them.", "structure": {"cell": {"a": 8.378, "c": 3.571}, "sites": [["Zr", "2a", 0, 0, 0], ["Cu", "8h", 0.3253, 0.3253, 0], ["Zn", "8i", 0.3337, 0, 0]], "relaxed_in": "r²SCAN", "starting_structure": "a calculated one from the Alexandria database"}, "values": {"sites": {"Zr": {"Vzz_1e21_V_per_m2": -6.38, "asymmetry": 0.0, "isotope": "91Zr", "quadrupole_coupling_size_MHz": 27.2, "highest_NQR_line_MHz": 8.15}, "Cu": {"Vzz_1e21_V_per_m2": -2.13, "asymmetry": 0.49, "Vzz_axis": "at right angles to c", "isotope": "63Cu", "quadrupole_coupling_size_MHz": 11.3, "highest_NQR_line_MHz": 5.88}, "Zn": {"Vzz_1e21_V_per_m2": 1.96, "asymmetry": 0.88, "isotope": "67Zn", "quadrupole_coupling_size_MHz": 5.78, "highest_NQR_line_MHz": 1.56}}}, "ground_state": {"method": "r²SCAN", "program": "dft", "energy_above_hull_meV_per_atom": 120, "magnetic_order": "none"}, "notes_on_the_results": {"notes": ["By Löwdin's projections, Cu's d orbitals hold 9.75 electrons, and dxy + dx²−y² − (dxz + dyz)/2 − dz² is +0.01, with z along the axis of Vzz. These counts move charge from anions to cations, so they compare only between sites with like neighbours, and to about 0.03 electron. A positive imbalance makes Vzz more positive, but uneven p orbitals, which aren't counted, often outweigh it.", "At Zr and Zn, a coarser mesh of k-points may change the gradient by up to a quarter, or by 0.04 × 10²¹ V/m² where it is small.", "Where the asymmetry is near 1, Vzz's sign and axis say little."]}, "run_times": {"this_property": ["r²SCAN single point with electric field gradients (9 atoms, 3,993 k-points): 13 s on 16 vCPUs (AMD EPYC).", "r²SCAN single point with electric field gradients (9 atoms, 1,536 k-points): 43 s on 4 vCPUs (Intel Xeon).", "r²SCAN single point (9 atoms, 1,029 k-points): 28 s on 4 vCPUs (AMD EPYC).", "Together these used 8.2 vCPU-minutes."]}}